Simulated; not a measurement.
{"formula": "TaMn", "space_group": "Pm-3m", "property": "orbital make-up of the electronic states", "method": {"name": "r²SCAN, with Löwdin's projections of the states", "program": "our DFT code", "known_error": "In our tests on 61 crystals, our DFT code and VASP agreed within 0.05 eV on a centre and 1 point on a share nine times in ten, but another choice of orbitals often changes a share by 10 to 60% of itself, and typically moves a centre by 0.1 eV, or by 0.3 for an early metal's d and 0.7 for a metal's p."}, "notes": ["Our DFT code projects the states on free atoms' orbitals, made orthogonal by Löwdin's method, and our own script averages over energy, so counts and shares are approximate.", "A shell's centre is the mean energy of the middle 80% of its filled states, over all its element's atoms, and its marks are the means around their 10% and 90% points. Its count includes its share of the bonds, so a formally empty shell has one too.", "Energies are from the Fermi level, and states are counted down to −12 eV, or −17 for Ta 5d. A shell may have gaps between its marks, so its centre is a mean and needn't be a level. Weight in a distant band can pull a mark far out, and the centre too.", "Densities of states are of both spins, and are converged to about 5%, except beside narrow peaks and in dips. Those at the Fermi level are averaged over about 0.1 eV, so beside a steep edge they take in its tail.", "The rest of the states lies in shells that aren't named, such as most elements' outer s, or in no orbital, as between the atoms. Most metals' empty p shells aren't projected on, so their neighbours' counts and shares take in part of that weight.", "These states are calculated without spin–orbit coupling, which would split Ta 5d."], "values": {"filled_shells": {"Ta 5d": {"electrons_per_atom": 4.0, "centre_eV": -2.82, "lower_mark_eV": -4.6, "upper_mark_eV": -1.2}, "Mn 3d": {"electrons_per_atom": 6.0, "centre_eV": -1.9, "lower_mark_eV": -3.7, "upper_mark_eV": -0.8}}, "states_at_the_fermi_level_per_eV_per_atom": 0.22, "mean_states_per_eV_per_atom_in_ranges_from_the_fermi_level": {"−1.5 to 0 eV": 1.14, "−0.3 to 0 eV": 0.23, "0 to 0.3 eV": 0.21, "0 to 1.5 eV": 0.96}, "shares_at_the_fermi_level_percent": {"Mn 3d": 45, "Ta 5d": 28, "the rest": 27}, "states_at_the_fermi_level_per_eV_per_atom_of_its_element": {"Ta 5d": 0.12, "Mn 3d": 0.19}}, "structure": {"cell": {"a": 3.045}, "sites": [["Ta", "1a", 0, 0, 0], ["Mn", "1b", 0.5, 0.5, 0.5]], "relaxed_in": "r²SCAN", "starting_structure": "a calculated one, made by putting other elements into a structure from the Materials Project or the Crystallography Open Database and relaxing it with the learned potential PET-OMat"}, "ground_state": {"method": "r²SCAN", "program": "our DFT code", "energy_above_hull_meV_per_atom": 0, "magnetic_order": "none"}, "notes_on_the_results": {"notes": ["Within 1.5 eV of the Fermi level the density of states, per eV and atom and averaged over about 0.1 eV, is highest (2.78) at +1.25 eV. Within 1.5 eV of the Fermi level it is lowest (0.21) at +0.10 eV."]}, "run_times": {"this_property": ["Our DFT code, r²SCAN single point with density of states (2 atoms, 12×12×12 k-mesh, 22×22×22 k-mesh for the density of states): 6 s on 4 vCPUs (AMD EPYC)."]}}